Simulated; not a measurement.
{"formula": "Ta2Mn3Ru", "space_group": "P6_3/mmc", "property": "relaxed structure and formation energy", "method": {"name": "r²SCAN", "program": "dft", "known_error": "On magnetic metals in our tests, it missed measured formation enthalpies by 0.08 eV per atom and volumes by 2% on average. Its competing phases and elements may have used any of our builds. Put on one zero, their energies agreed within 0.13 meV per atom in nine of ten, but about one magnetic run in fifty ended in another state."}, "notes": ["A learned potential took the relaxation's first steps, and DFT finished it. No distortion of lower symmetry was looked for, except any that an order of spins or orbitals brings, so the crystal may be unstable against one.", "The values with spin–orbit coupling rest on a further run, with no atom moved and the spins started along c. All the others leave it out.", "The hull is built from a list of measured and predicted phases of these elements, in the same method. Most of those were relaxed by a learned potential and then loosely by DFT, which in a few left the potential's cell as it was.", "In our tests the cohesive energies of 22 transition metals missed by 0.4 eV per atom on average, and a compound carries its elements' errors in proportion.", "The states at the Fermi level are averaged over about 0.1 eV.", "The formation energy is relative to bcc Ta, antiferromagnetic δ-Mn (lower in r²SCAN than its usual form) and hcp Ru.", "Our list of phases has no other structure of this formula, so none was compared.", "A non-collinear magnetic order, of which none was calculated, may be lower.", "r²SCAN can give a metal moments that are too large, or that the real one lacks, and can choose the wrong order."], "caution": "Some of these results are doubtful; see the notes after them.", "structure": {"cell": {"a": 4.927, "c": 8.16}, "sites": [["Ta", "4f", "1/3", "2/3", 0.0691], ["Mn", "6h", 0.8281, 0.6562, 0.25], ["Ru", "2a", 0, 0, 0]], "relaxed_in": "r²SCAN", "before_relaxation": {"source": "a calculated one from the Alexandria database", "space_group": "P6_3/mmc", "cell": {"a": 4.822, "c": 8.194}, "sites": [["Ta", "4f", "1/3", "2/3", 0.0682], ["Mn", "6h", 0.822, 0.644, 0.25], ["Ru", "2a", 0, 0, 0]]}}, "values": {"formation_energy_eV_per_atom": -0.18, "energy_above_hull_meV_per_atom": 21, "cohesive_energy_eV_per_atom": 5.5, "band_gap_eV": 0.0, "states_at_fermi_level_per_eV_per_atom": 0.74, "unenhanced_sommerfeld_coefficient_mJ_per_K2_per_mol_of_atoms": 1.73, "density_g_per_cm3": 12.15, "volume_Å3_per_atom": 14.3, "magnetic_order": "antiferromagnetic", "kind_of_order_is_decided_in_this_method": true, "net_moment_μB_per_formula_unit": 0.0, "formation_energy_with_spin_orbit_eV_per_atom": -0.186, "band_gap_with_spin_orbit_eV": 0.0, "states_at_fermi_level_with_spin_orbit_per_eV_per_atom": 0.74, "dimensions_of_bonding": 3, "is_polar": false, "nearest_neighbours_Å": {"Mn–Mn": 2.39, "Mn–Ru": 2.51, "Ta–Mn": 2.87}, "neighbours": {"Ta": "9 Mn (6 at 2.87 and 3 at 2.95 Å), 3 Ru at 2.90 Å and 4 Ta (1 at 2.95 and 3 at 3.06 Å)", "Mn": "4 Mn (2 at 2.39 and 2 at 2.54 Å), 2 Ru at 2.51 Å and 6 Ta (4 at 2.87 and 2 at 2.95 Å) [icosahedron]", "Ru": "6 Mn at 2.51 Å and 6 Ta at 2.90 Å [icosahedron]"}, "lowest_mixture_of_other_formulas": [{"formula": "TaMn", "space_group": "Pm-3m", "share_of_atoms": 0.444, "formation_energy_eV_per_atom": -0.131, "structure_is_by_analogy": true}, {"formula": "Ta2MnRu3", "space_group": "P4/mmm", "share_of_atoms": 0.333, "formation_energy_eV_per_atom": -0.429, "structure_is_from": "Alexandria"}, {"formula": "Mn", "share_of_atoms": 0.222}], "energy_above_that_mixture_meV_per_atom": 21}, "notes_on_the_results": {"notes": ["The relaxed crystal is itself among the listed phases, one from Alexandria.", "In its magnetic order, a distortion strains the crystal by up to 0.9% and shifts atoms by up to 0.04 Å, which is averaged out in the structure that is given."]}, "run_times": {"relaxation_and_ground_state": ["The learned potential PET-OMat, first guess at the structure, which DFT may not use (12 atoms): 11 s on 4 vCPUs (AMD EPYC).", "r²SCAN single point, 2 runs (12 atoms, spin-polarised): 7 s (75 k-points) and 36 s (600 k-points) on 4 vCPUs (AMD EPYC).", "r²SCAN relaxation, 2 runs (12 atoms, 320 k-points): 38 s (spin-polarised, 8 steps) and 39 s (7 steps) on 4 vCPUs.", "r²SCAN single point, 11 runs (12 atoms, light settings): from 11 s (245 k-points) to 41 s (245 k-points, spin-polarised) on 4 vCPUs (AMD EPYC), summing to 4.5 min.", "r²SCAN single point, 12 runs (spin-polarised): from 10 s (12 atoms, 245 k-points, light settings) to 55 s (24 atoms, 240 k-points) on 16 vCPUs (AMD EPYC), summing to 4.8 min.", "r²SCAN single point, 3 runs (12 atoms, spin-polarised, light settings): from 31 s to 37 s (both of those: 245 k-points) on 4 vCPUs (AMD EPYC), summing to 99 s.", "r²SCAN relaxation, 6 runs (spin-polarised): from 28 s (12 atoms, 320 k-points, 8 steps) to 1.8 min (24 atoms, 128 k-points, 8 steps) on 16 vCPUs (AMD EPYC), summing to 5.6 min.", "r²SCAN single point with band energies (24 atoms, 240 k-points, bands at 137 k-points, spin-polarised): 85 s on 16 vCPUs (AMD EPYC).", "r²SCAN single point with density of states (24 atoms, 54 k-points, 432-point k-mesh for the density of states, spin-polarised): 45 s on 16 vCPUs (AMD EPYC).", "r²SCAN+SOC single point with density of states (24 atoms, 54 k-points, 432-point k-mesh for the density of states): 2.0 min on 16 vCPUs (AMD EPYC).", "Together these used 4.4 vCPU-hours."]}}